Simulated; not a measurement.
{"formula": "Sc4PdAu3", "space_group": "Pmmm", "property": "optical response and colour of a metal", "method": {"name": "r²SCAN", "program": "dft", "known_error": "In our tests on 21 metals, its reflectance near 633 nm missed the measured one by 4 percentage points in the median, but by 19 to 28 in copper, TiN and AuAl₂, and in an earlier test by 38 in VN."}, "notes": ["The spectrum is that of independent particles, without local fields or spin–orbit coupling. The free electrons' damping isn't calculated, but taken as 0.1 eV. The transitions between bands are smeared by 0.1 eV, and their lifetimes, which would smooth peaks and dips, are left out.", "A reflectance is a flat surface's at normal incidence, and the colour is that of its mirror reflection in daylight. They and ε are means over polarisations. The film is free-standing and has that mean ε, and the sunlight is AM1.5G. The sphere is far smaller than the wavelength, and a value for a range is a mean over photon energy. The dip is the lowest clear local minimum from 390 to 750 nm, and its place is only rough.", "r²SCAN puts the filled d bands of Au too high, so any transitions from them begin too low, in a true metal by some tenths of an eV.", "The lowest plasmon is taken as the first energy at which ε₁ rises through zero with an ε₂ under 2, or under 5 if that zero is sharp. The strongest peak of energy loss can lie far higher. Over 8 eV ε₁ often grazes zero, so the plasmon can be many eV wide, and another zero could have counted. Its energy hasn't been tested against measurement."], "structure": {"cell": {"a": 3.369, "b": 4.755, "c": 9.491}, "sites": [["Sc", "1a", 0, 0, 0], ["Sc", "1c", 0, 0, 0.5], ["Sc", "2r", 0, 0.5, 0.2446], ["Pd", "1f", 0.5, 0.5, 0], ["Au", "1h", 0.5, 0.5, 0.5], ["Au", "2s", 0.5, 0, 0.247]], "relaxed_in": "r²SCAN", "starting_structure": "a calculated one from the Alexandria database"}, "values": {"unscreened_plasma_energy_of_free_electrons_eV": 5.55, "least_unscreened_plasma_energy_over_polarisations_eV": 5.41, "polarisation_of_plasmon_and_onset": "none, as they are those of the mean ε", "lowest_plasmon_eV": 11.87, "interband_onset_eV": null, "reflectance_percent": {"450 nm": 25, "550 nm": 32, "633 nm": 53, "650 nm": 56}, "permittivity_at_633_nm": {"ε1": -3.8, "ε2": 5.1}, "dip_in_reflectance": {"wavelength_nm": 490, "reflectance_percent": 22}, "interband_ε2": {"0.5 eV": 45, "0.75 eV": 19, "1 eV": 8.9, "1.25 eV": 5.3, "1.5 eV": 5.3, "2 eV": 4.5, "3 eV": 6.6, "5 eV": 8.8}, "plasmonic_quality_−ε1/ε2_at_633_nm": 0.75, "colour_CIELAB": {"L*": 65, "a*": 17, "b*": 15, "C*": 23}, "sunlight_absorbed_by_an_opaque_piece_percent": 39, "daylight_through_a_10_nm_film_percent": 63, "width_of_hyperbolic_range_eV": 0.0, "absorption_of_a_small_sphere_in_water_um2_per_um3": {"400 to 700 nm": 28, "700 to 1350 nm": 8.1}, "mean_interband_ε2_from_800_to_2500_nm": 14}, "ground_state": {"method": "r²SCAN", "program": "dft", "energy_above_hull_meV_per_atom": 7, "magnetic_order": "none"}, "notes_on_the_results": {"notes": ["The free electrons' plasma energy is 5.55 eV (5.7 along a, 5.4 along b and 5.5 along c). The mean ε₁ first rises through zero at 2.30 eV, but with an ε₂ of 4.3 that is too damped to count as a plasmon. With such a loss a zero counts only if its width is under a fifth of its energy, and this one's width is 0.84 eV. The lowest zero that is sharp, or has little loss, is the plasmon at 11.87 eV.", "Up to 8 eV, the mean ε₂ of the transitions between bands has a local peak of 12 at 5.8 eV. It is already over 1 at 0.3 eV, the lowest energy that is looked at, so no onset is given. A clear window, in which it stays under 1 just above the plasmon, is looked for only where the plasmon lies under 5 eV.", "At 633 nm, depending on the polarisation, it reflects 54% along a, 53% along b and 52% along c, a contrast of 3 points by the unrounded values.", "Between 0.5 and 5 eV, a small sphere of it in water absorbs with its most prominent peak at 2.06 eV, where its cross-section for each volume is 45 μm² per μm³ and ε is −2.7 + 4.7i for the polarisation that absorbs most. The sphere's plasmon needs ε₁ near −3.5 and a small ε₂.", "From 5.70 eV to 5.77 eV, ε₁ is negative for one polarisation and positive for another. But to count as hyperbolic it has to be larger in size than ε₂ in both, and no such range is 0.05 eV wide. Within that stretch it comes nearest at 5.75 eV, where ε is 0.42 + 12i along a, 0.50 + 13i along b and −0.48 + 12i along c."]}, "run_times": {"this_property": ["r²SCAN single point with independent-particle optics (8 atoms, 420 k-points, 210-point k-mesh for the optics, 132 bands, k·p interpolation between the k-points): 2.0 min on 4 vCPUs (AMD EPYC)."]}}